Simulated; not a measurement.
{"formula": "Cs2Cr(NO3)5", "space_group": "P3_221", "property": "relaxed structure and formation energy", "method": {"name": "r²SCAN+U (U = 1 eV on Cr)", "program": "dft", "known_error": "On oxides and halides with a U in our tests, it missed measured formation enthalpies by 0.03 eV per atom and volumes by 1% on average. Its competing phases and elements may have used any of our builds. Put on one zero, their energies agreed within 0.13 meV per atom in nine of ten, but about one magnetic run in fifty ended in another state."}, "notes": ["The hull is built from a list of measured and predicted phases of these elements, in the same method. Most of those were relaxed by a learned potential and then loosely by DFT, which in a few left the potential's cell as it was.", "The energies of the metals with a U, and of O₂, F₂ and Cl₂, each have a shift that is fitted to measured formation enthalpies.", "A label such as Cs1 counts that element's sites, in the structure's order.", "The formation energy is relative to bcc Cs, Cr's fitted energy, N₂ molecules and O₂'s fitted energy.", "Our list of phases has no other structure of this formula, so none was compared.", "In our tests on oxides, the gap in r²SCAN with a U missed measured ones by 0.5 eV on average, and was about as often too wide as too narrow.", "r²SCAN+U can choose the wrong magnetic order, or give one to a crystal that really has none."], "caution": "Some of these results are doubtful; see the notes after them.", "values": {"formation_energy_eV_per_atom": -0.936, "energy_above_hull_meV_per_atom": 0, "band_gap_eV": 3.29, "gap_is_direct": false, "least_direct_gap_eV": 3.32, "density_g_per_cm3": 2.9, "volume_Å3_per_atom": 15.61, "magnetic_order": "ferromagnetic", "kind_of_order_is_decided_in_this_method": false, "net_moment_μB_per_formula_unit": 3.0, "dimensions_of_bonding": 3, "is_polar": false, "nearest_neighbours_Å": {"N–O": 1.2, "Cr–O": 1.97, "Cs–O": 3.08}, "neighbours": {"Cs1": "13 O at 3.08 to 3.67 Å", "Cs2": "12 O at 3.20 to 3.60 Å", "Cr": "6 O (2 at 1.97, 2 at 1.99 and 2 at 2.04 Å) [CrO₆ octahedron, angles 63 to 109°]", "N1, N2 and N3": "3 O at 1.20 to 1.31 Å", "O1 and O8": "1 N at 1.20 to 1.22 Å and 1 Cs at 3.08 to 3.21 Å", "O2 and O6": "1 N at 1.23 Å and 2 Cs at 3.17 to 3.25 Å", "O3, O4 and O5": "1 N at 1.28 to 1.31 Å, 1 Cr at 1.97 to 2.04 Å (N–O–Cr 92 to 123°) and 1 Cs at 3.14 to 3.36 Å", "O7": "1 N at 1.22 Å and 3 Cs (1 at 3.38 and 2 at 3.60 Å)"}, "shortest_distances_of_other_pairs_Å": {"Cs–N": 3.6}, "lowest_mixture_of_other_formulas": [{"formula": "CsNO3", "space_group": "P3_1", "share_of_atoms": 0.435, "formation_energy_eV_per_atom": -1.161}, {"formula": "N2O4", "space_group": "Im-3", "share_of_atoms": 0.391, "formation_energy_eV_per_atom": -0.275, "structure_is_from": "the Materials Project"}, {"formula": "Cr5O12", "space_group": "Pbcn", "share_of_atoms": 0.148, "formation_energy_eV_per_atom": -1.84, "structure_is_from": "the Materials Project"}, {"formula": "O2", "share_of_atoms": 0.026}], "energy_above_that_mixture_meV_per_atom": -52}, "measured": ["Measured at an unlisted temperature: a = 11.062 Å and c = 9.919 Å (Russian Journal of Inorganic Chemistry 47, 1845, 2002; COD 4031635). The relaxed volume is 2.5% larger. In the measured cell, the relaxed fractional coordinates put every atom within 0.06 Å of its measured place.", "Measured: volume 15.23 Å³/atom (diffraction)."], "structure": {"cell": {"a": 11.135, "c": 10.034}, "sites": [["Cs", "3a", 0.2961, 0, "2/3"], ["Cs", "3b", 0.4625, 0, "1/6"], ["Cr", "3a", 0.6914, 0, "2/3"], ["N", "3a", 0.9114, 0, "2/3"], ["N", "6c", 0.0923, 0.7482, 0.057], ["N", "6c", 0.244, 0.6846, 0.4222], ["O", "3a", 0.0192, 0, "2/3"], ["O", "6c", 0.0313, 0.7019, 0.6349], ["O", "6c", 0.0886, 0.8921, 0.3976], ["O", "6c", 0.1101, 0.61, 0.4003], ["O", "6c", 0.1319, 0.771, 0.1821], ["O", "6c", 0.1881, 0.4865, 0.0906], ["O", "6c", 0.1829, 0.8063, 0.9729], ["O", "6c", 0.3053, 0.6208, 0.4399]], "relaxed_in": "r²SCAN+U (U = 1 eV on Cr)", "before_relaxation": {"source": "a measured one from the Crystallography Open Database", "space_group": "P3_221", "cell": {"a": 11.062, "c": 9.919}, "sites": [["Cs", "3a", 0.2971, 0, "2/3"], ["Cs", "3b", 0.4599, 0, "1/6"], ["Cr", "3a", 0.692, 0, "2/3"], ["N", "3a", 0.9115, 0, "2/3"], ["N", "6c", 0.0936, 0.7492, 0.0524], ["N", "6c", 0.2457, 0.6821, 0.4239], ["O", "3a", 0.0209, 0, "2/3"], ["O", "6c", 0.0308, 0.702, 0.6404], ["O", "6c", 0.0896, 0.894, 0.3978], ["O", "6c", 0.108, 0.61, 0.4031], ["O", "6c", 0.1333, 0.7712, 0.1812], ["O", "6c", 0.1873, 0.4902, 0.091], ["O", "6c", 0.1871, 0.8108, 0.9703], ["O", "6c", 0.3058, 0.6175, 0.4355]]}}, "notes_on_the_results": {"notes": ["DFT reaches this structure both by itself and after a learned potential has taken the relaxation's first steps. No distortion of lower symmetry was looked for, except any that an order of spins or orbitals brings, so the crystal may be unstable against one.", "The lowest orders that were compared lie within 1 meV per magnetic atom of each other, so in this method the crystal would order only below about 10 K, if at all, unless other pairs of spins couple more strongly.", "Through its 6 O, Cr shares an edge with 1 N, and corners with 4 N. Through its 3 O, N1 shares an edge with 1 Cr. Through their 3 O, N2 and N3 each share a corner with 1 Cr. That count leaves out Cs.", "The relaxed crystal is itself among the listed phases, one from the Materials Project, and the Materials Project or the COD lists a sample in its space group.", "The magnetic order is undecided, since the lowest states are too close to rank with confidence.", "The gap depends on the order: in r²SCAN+U and on the same k-points, another state, with opposed spins and no net moment, has a gap that is 0.06 eV wider.", "Occupations of the d shells' natural orbitals, out of 1 for each spin, with U = 1 eV on Cr: Cr, majority 0.98, 0.97 × 2, 0.31 × 2 and minority 0.23 × 2, 0.09, 0.06, 0.05.", "The band gap runs from the top of the valence bands at L in the majority spin to the bottom of the conduction bands at H in the other. At their nearest, the two edges' k-points lie 0.19 Å⁻¹ apart. The least direct gap within one spin lies at L."]}, "run_times": {"relaxation_and_ground_state": ["The learned potential PET-OMat, first guess at the structure, which DFT may not use (69 atoms): 24 s on 4 vCPUs (AMD EPYC).", "r²SCAN+U single point, 12 runs: from 14 s (69 atoms, 12 k-points, light settings) to 3.0 min (138 atoms, 24 k-points, spin-polarised) on 16 vCPUs, summing to 10 min.", "r²SCAN+U relaxation, 2 runs (69 atoms, 9 k-points, spin-polarised): 41 s (6 steps) and 58 s (10 steps) on 16 vCPUs (AMD EPYC).", "r²SCAN+U single point with band energies, 2 runs (69 atoms, 48 k-points, spin-polarised): 88 s (bands at 22 k-points) and 2.9 min (bands at 34 k-points) on 16 vCPUs.", "Together these used 4.4 vCPU-hours."]}}